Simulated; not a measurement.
{"step": "MoO(OH)* + H* → MoO* + H2O*", "face": "tetragonal MoSi₂(110)", "about": "Part of a network of reactions for the thermal atomic layer deposition of MoSi2 on itself. The slab was cut from the crystal at rev-vdW-DF2's lattice (a = 3.215, c = 7.867 Å), and is 6.8 Å thick, with its lowest 50% of atoms held and Mo and Si outermost. In rev-vdW-DF2 its surface energy is 8% above that of the lowest face that was tried, (112), at chemical potentials midway between those of the film's equilibria with its two neighbouring solids. In rev-vdW-DF2's tests of this slab with Cl, CO and an adatom, a finer k-mesh than the energies' moved an energy of adsorption by up to 0.005 eV (0.2%), a wider cell (where the site was the same) by 0.007 eV (0.3%), and more held layers by 0.04 eV (2.1%), where the percentages are of those energies' mean size. The film is taken to be this form of the crystal, though it may grow in another, or be amorphous.", "method": "Plane-wave PAW DFT in our DFT code. rev-vdW-DF2 made the structures and vibrations, from starts that learned potentials proposed, and r²SCAN+rVV10, optB88-vdW and RPBE are single points on those structures. optB88-vdW is close kin to rev-vdW-DF2, so their agreement shows little, and RPBE has no dispersion, so it binds large fragments too weakly. A star marks what is adsorbed. Each fragment is alone in its cell on a clean face, where a film that grows is crowded and rough. Energies are electronic, with no zero-point energy unless they say so. The slab is Mo28Si56, with its lowest 42 atoms held, in a cell of 1.25 nm² by 25 Å, with a dipole correction. Its k-mesh is 2×2 shifted for structures and 3×3 for energies, which are extrapolated from a Gaussian smearing of 0.2 eV. Each energy had a search for lower electronic states. rev-vdW-DF2's also tested for a magnet, and the other methods have spin only where it found one. Wavenumbers are with the slab held still, so by the reduced mass the stretch of a bond to one of its atoms is too low, by up to about half where that atom is much the lighter. Reactants and products are each at their lowest found, and apart, from runs that aren't among those timed here. Atoms count as bonded within 1.22 times the sum of their covalent radii plus 0.1 Å, and hollows of different stacking aren't told apart.", "search": "The learned potential PET-MAD began 18 scans and 40 guesses with the bonds half made, and refined the lowest. Another learned potential climbed from 32 copies of the lowest tops. DFT tried 2 of the lowest paths, and a lower one may exist. Moves between sites and conformers are taken to be faster than the step. One calculator jumped between all these structures, which is the likely cause of any warning on its trajectory's energy.", "known_errors": ["Against 15 barriers of small molecules on Ru, Rh, Ir and NiAl, derived from measurements (three are those of functionals that match molecular beams, one of them RPBE), the mean absolute error was 0.41 eV (46% of the mean size) in rev-vdW-DF2, 0.50 (55%) in r²SCAN+rVV10, 0.35 (39%) in optB88-vdW and 0.16 (18%) in RPBE. On average rev-vdW-DF2 put the 7 from the gas 0.56 eV (77%) too low, the 5 splittings on the surface 0.29 eV (31%) too low and the 3 recombinations 0.28 eV (22%) too high. In rev-vdW-DF2, 29 differences between them of over 0.2 eV (0.87 on average) were 58% off, and 86% had the right sign. So rev-vdW-DF2 missed our pass mark (0.2 eV and 25%, with differences under 50% off and 85% right in sign). RPBE met it. Trends between faces are barely tested. No measured case had a halogen, a precursor or a large ligand, or was on Mo or a silicide.", "In all 26 whole reactions that were checked against tabulated enthalpies (of metal halides, carbonyls and RuO₄), all four methods put the way from the gaseous precursor to the film too far uphill, by a mean 1.6 to 1.9 eV a molecule (47% to 57% of the mean size). Their spread doesn't show this error, and how it's shared among the steps is unknown.", "A random 162 steps were searched again on PET-MAD alone, about three times as hard and from another seed. In rev-vdW-DF2 its top was over 0.1 eV lower (about 14% of a typical barrier) in 24, and that much higher in 11. Only 10 of the lower ones were converged saddles that lead to the products, and those were at most 0.5 eV lower.", "As a test of the program alone, VASP made r²SCAN+rVV10 single points on the same structures for 1099 steps of smaller fragments without spin. Its barriers differed from our DFT code's by a mean 0.004 eV (0.6% of their mean size), and by at most 0.03."], "outcome": "The top is a saddle that was converged on DFT's forces, with a negative curvature along its mode. DFT relaxations from its two sides gave the structures before and after it. Those could stop at 0.05 eV/Å, so either may be a shelf and no true minimum. It's the highest point of a path of several stages, not all of which DFT followed.", "top_above_the_reactants_eV": {"rev-vdW-DF2": 1.91, "r²SCAN+rVV10": 1.94, "optB88-vdW": 1.94, "RPBE": 1.67, "range": "0.27 eV, 14% of their mean size (0.03 eV without RPBE)"}, "reaction_energy_eV": {"rev-vdW-DF2": 1.56, "r²SCAN+rVV10": 1.57, "optB88-vdW": 1.61, "RPBE": 1.39, "range": "0.22 eV, 14% of their mean size (0.05 eV without RPBE)", "signs": "agree"}, "rates": {"about": "By transition-state theory, at kT/h over the highest in free energy of the top and the two sides, with no tunnelling, diffusion or count of equivalent paths. Where two fragments meet, a constant is per site, and is to be multiplied by both coverages. The adsorbate's atoms vibrate harmonically on a rigid slab, with imaginary modes and those under 50 cm⁻¹ raised to that, which understates the entropy of what is loosely bound.", "°C": [200, 300, 400], "forward": {"rev-vdW-DF2_zero_point_change_to_the_top_eV": 0.12, "rev-vdW-DF2_prefactor_over_the_top_at_300_°C_per_s": "1.6e+13", "log10_rate_constant_per_s": {"rev-vdW-DF2": [-8.5, -4.7, -2.0], "r²SCAN+rVV10": [-8.8, -5.0, -2.2], "optB88-vdW": [-8.8, -5.0, -2.3], "RPBE": [-5.9, -2.5, -0.2], "range": [2.9, 2.5, 2.1], "range_without_RPBE": [0.3, 0.3, 0.3]}}, "backward": {"rev-vdW-DF2_zero_point_change_to_the_top_eV": -0.03, "rev-vdW-DF2_prefactor_over_the_top_at_300_°C_per_s": "5.7e+12", "log10_rate_constant_per_s": {"rev-vdW-DF2": [9.3, 9.9, 10.4], "r²SCAN+rVV10": [9.1, 9.8, 10.3], "optB88-vdW": [9.5, 10.1, 10.5], "RPBE": [10.1, 10.6, 11.0], "range": [1.0, 0.8, 0.7], "range_without_RPBE": [0.4, 0.3, 0.2]}}}, "in_rev-vdW-DF2": {"apart": {"MoO(OH)*": "Mo to 2 Mo and 2 Si; O to 1 Mo (×2)", "H*": "H to 1 Mo", "MoO*": "Mo to 2 Mo and 2 Si; O to 1 Mo", "H2O*": "O to 1 Mo"}, "along_the_path": {"before": {"eV_against_the_top_on_the_structures_mesh": -0.69, "parting_Mo1–O2_Å": 2.24, "forming_O2–H5_Å": 1.0, "bonded": "Mo to 2 Mo and 2 Si; O to 1 Mo"}, "top": {"eV_against_the_top_on_the_structures_mesh": 0.0, "parting_Mo1–O2_Å": 2.92, "forming_O2–H5_Å": 0.98, "bonded": "Mo to 2 Mo and 2 Si; O to 1 Mo"}, "after": {"eV_against_the_top_on_the_structures_mesh": -0.33, "parting_Mo1–O2_Å": 4.09, "forming_O2–H5_Å": 0.98, "bonded": "Mo to 2 Mo and 2 Si; O to 1 Mo (×2)"}}, "at_the_top": {"bonds_to_the_slab_Å": {"Mo1–Si(s)": [2.33, 2.36], "Mo1–Mo(s)": [2.86, 2.87], "O4–Mo(s)": [2.06]}, "own_bonds_Å": {"O2–H3": 0.98, "Mo1–O4": 1.82, "O2–H5": 0.98}, "bader_charge_e": -0.46, "bader_charges_e": {"Mo1": 0.54, "O2": -1.14, "H3": 0.55, "O4": -0.95, "H5": 0.55}, "work_function_eV": {"clean": 4.45, "with_it": 4.01}, "d_band_centre_of_the_bonded_atoms_when_clean_eV": -0.11, "largest_move_of_a_slab_atom_Å": 0.25, "wavenumbers_cm-1": "119i 76 114 119 124 171 176 224 330 383 409 670 1540 3503 3649", "structure_Å": "Mo1 0.00 0.00 1.76; O2 -0.95 2.58 2.77; H3 -1.06 3.09 3.59; O4 -1.69 -0.62 2.04; H5 -1.85 2.30 2.49; Si(s) -0.42 1.33 -0.12; Si(s) 0.56 -1.57 0.10; Mo(s) -2.11 -0.90 0.04; Mo(s) 2.10 0.61 -0.08"}}, "run_times": ["a search for a fragment's poses with the learned potential PET-MAD (88 atoms): 747 s on 16 vCPUs (Intel Xeon).", "a search for a step's saddles with the learned potential PET-MAD (89 atoms): 2,115 s on 16 vCPUs (AMD EPYC).", "rev-vdW-DF2 search for a saddle and its ends in our DFT code, with the learned potential PET-MAD choosing the steps (89 atoms): 1,620 s on 16 vCPUs (Intel Xeon).", "rev-vdW-DF2 relaxation of a slab in our DFT code (84 atoms): 23 s on 16 vCPUs (AMD EPYC).", "rev-vdW-DF2 single point on a slab in our DFT code, with a search for lower electronic states, 3 runs (84 to 89 atoms): 23 to 411 s each on 16 vCPUs (AMD EPYC).", "r²SCAN+rVV10 single point on a slab in our DFT code, with a search for lower electronic states, 2 runs (84 to 89 atoms): 89 to 197 s each on 16 vCPUs (AMD EPYC, Intel Xeon).", "optB88-vdW single point on a slab in our DFT code, with a search for lower electronic states, 2 runs (84 to 89 atoms): 34 to 116 s each on 16 vCPUs (AMD EPYC, Intel Xeon).", "RPBE single point on a slab in our DFT code, with a search for lower electronic states, 2 runs (84 to 89 atoms): 28 to 37 s each on 16 vCPUs (AMD EPYC).", "searches for saddles and their ends with a learned potential, and not DFT (89 atoms): 35 s on one shared H100.", "rev-vdW-DF2 force constants of an adsorbate by finite differences in our DFT code (89 atoms): 507 s on 16 vCPUs (AMD EPYC)."]}